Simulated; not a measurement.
{"formula": "Rh2PtSn4", "space_group": "C2/m", "property": "Bader charges", "method": {"name": "r²SCAN, with Bader's analysis of the density", "program": "our DFT code", "known_error": "In our tests on over 100 crystals, our DFT code's and VASP's mean charges of an element differed by 0.01 e in the median, and by about 0.3 e at most, in perchlorates, where our DFT code's match a calculation with all the electrons."}, "notes": ["Sites are numbered by element in the order of the structure's list, and are given only where an element's atoms differ by 0.05 e or more.", "A Bader charge is not an oxidation state: in a salt it's usually smaller, and in an alloy it also counts how the atoms share the space.", "Our own script averages the atoms' charges, and gives any maximum of the density on a bond between two like atoms of a non-metal or metalloid to those atoms.", "Electrons between the atoms, as in an electride, count as an atom's unless the density has a maximum there.", "The values leave out spin–orbit coupling."], "caution": "The crystal's structure or ground state is in some doubt; see the notes after the results.", "values": {"mean_charges_e": {"Rh": -0.74, "Pt": -0.98, "Sn": 0.62}, "charges_of_unlike_sites_e": {"Sn1": 0.52, "Sn2": 0.71}, "mean_basin_volumes_Å3": {"Rh": 19.4, "Pt": 22.9, "Sn": 20.3}}, "structure": {"cell": {"a": 13.329, "b": 3.675, "c": 6.523, "beta": 116.61}, "sites": [["Rh", "4i", 0.2489, 0, 0.2982], ["Pt", "2a", 0, 0, 0], ["Sn", "4i", 0.1017, 0, 0.4701], ["Sn", "4i", 0.3558, 0, 0.031]], "relaxed_in": "r²SCAN", "starting_structure": "a calculated one from the Alexandria database"}, "ground_state": {"method": "r²SCAN", "program": "our DFT code", "energy_above_hull_meV_per_atom": 62, "magnetic_order": "none"}, "notes_on_the_results": {"notes": ["The remaining notes are on the crystal's structure and ground state.", "Another structure of this formula, one from Alexandria in space group R-3m, lies 29 meV per atom below the crystal."]}, "run_times": {"this_property": ["Our DFT code, r²SCAN single point with Bader charges (7 atoms, 648 k-points): 7 s on 16 vCPUs (AMD EPYC)."]}}